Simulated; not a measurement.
{"formula": "CdTe", "space_group": "P6_3mc", "property": "piezoelectric response", "method": {"name": "r²SCAN+rVV10, from the Berry phases and stresses of strained cells, the Born charges and the vibrations at Γ, at 0 K, with the response to a field in r²SCAN", "program": "dft", "known_error": "In our tests of r²SCAN on three crystals like wurtzite, d₃₃ was 2 to 20% from the measured one, and a soft crystal's coefficients, or those whose electrons' and atoms' parts largely cancel, can be much further off."}, "notes": ["The coefficients are the independent ones of one domain, in Voigt's notation, with x along a and y in the plane of a and b. e is for a held strain, and d for a free crystal.", "The values leave out spin–orbit coupling.", "The remaining notes are on the crystal's structure and ground state.", "The gap in r²SCAN+rVV10 is typically 20 to 30% too narrow, by our tests.", "With spin–orbit coupling a gap in r²SCAN+rVV10 is usually too narrow, so it needn't be nearer the real one than the gap without."], "caution": "Some of these results are doubtful; see the notes after them.", "structure": {"cell": {"a": 4.605, "c": 7.55}, "sites": [["Cd", "2b", "1/3", "2/3", 0], ["Te", "2b", "1/3", "2/3", 0.3742]], "relaxed_in": "r²SCAN+rVV10", "starting_structure": "a calculated one from the Materials Project"}, "values": {"largest_longitudinal_e_C_per_m2": 0.12, "largest_longitudinal_d_pC_per_N": 3.3, "largest_shear_d_pC_per_N": 7.2, "size_of_hydrostatic_d_pC_per_N": 0.7, "largest_longitudinal_g_mV_m_per_N": 35.3, "largest_thickness_coupling_k2_percent": 0.2, "largest_shear_thickness_coupling_k2_percent": 0.6, "largest_clamped_film_e31f_C_per_m2": 0.14, "largest_harvesting_figure_GPa": 0.2, "e_C_per_m2": {"e15": -0.08, "e31": -0.09, "e33": 0.12}, "d_pC_per_N": {"d15": -7.2, "d31": -2.0, "d33": 3.3}, "elastic_constants_GPa": {"C11": 60.6, "C12": 35.9, "C13": 29.3, "C33": 71.9, "C44": 11.0}}, "ground_state": {"method": "r²SCAN+rVV10", "program": "dft", "energy_above_hull_meV_per_atom": 0, "magnetic_order": "none"}, "notes_on_the_results": {"notes": ["The longitudinal e is largest in size along c, at +0.12 C/m². Of that, −0.69 comes from the electrons with the atoms held, and +0.81 from the atoms' shifts, which follow the vibration at 140 cm⁻¹ (53% Cd and 47% Te, by kinetic energy).", "A plate's most nearly longitudinal thickness vibration has a coupling k² of up to 0.2%, with the plate's normal along c. Along it, the static permittivity with the cell held is 10.4, and the stiffness against stretching is 72 GPa. A shear thickness vibration's k² is up to 0.6%, with the normal along any direction 31° from c.", "In a film that its substrate holds in the plane, the transverse coefficient e₃₁,f, which is the charge on its faces for a stretch in the plane, is up to 0.14 C/m² in size, with the film's normal along c. The harvesting figure e₃₁,f²/ε is up to 0.2 GPa, with the normal along c, where the film's relative permittivity is 10.4.", "In size, the largest longitudinal d is 3.3 pC/N, along c. The largest voltage coefficient g of a plate with electrodes on its faces, which is d over the free crystal's permittivity, both along its normal, is 35.3 mV m/N, along c. The largest shear coefficient of any cut is 7.2 pC/N in size, with the field along any direction normal to c, and the shear in a plane that contains the field. The hydrostatic coefficient, which is the polarisation that an equal pressure on all sides gives, is 0.7 pC/N in size. For a field along the polar axis, in whichever sense gives the larger result, the least of the three principal strain coefficients is −2.0 pC/N.", "The electrons' and the atoms' parts largely cancel, so e and the figures that follow from it are rough."]}, "run_times": {"this_property": ["r²SCAN+rVV10 finite-difference Γ-point phonons with their ground state (4 atoms, 196 k-points): 22 s on 16 vCPUs (AMD EPYC).", "r²SCAN DFPT permittivity and Born charges with their ground state (4 atoms, 196 k-points, 1,568-point k-mesh for the field's response in a reduced basis): 4.1 min on 4 vCPUs (AMD EPYC).", "r²SCAN+rVV10 single point with Berry-phase polarisation, 5 runs (4 atoms, 245 k-points): 19 to 39 s each on 4 vCPUs (AMD EPYC), summing to 2.2 min.", "Together these used 31 vCPU-minutes."]}}